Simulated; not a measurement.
{"formula": "Cu2Ga2Te3S", "space_group": "C2", "property": "point defect", "of": {"defect": "Te vacancy", "site": ["Te", "2a", 0, 0.7312, 0]}, "method": {"name": "DD-RSH-CAM supercell at one k-point, with the atoms held where r²SCAN+rVV10 left them after a search in PBEsol, and corrected for its size", "program": "VASP 6.6.1, with our DFT code for the band gap and the permittivities, our DFT code for the step to the valence-band top, and pydefect 0.10.1 for the correction", "known_error": "Seven anion vacancies' levels were 0.2 eV from measured ones on average. Any check of this hybrid's levels against measurement, here or in the notes, used r²SCAN's step from the supercell's highest filled level to the valence-band top. None was repeated with the hybrid's own step, which is used here. That step is calculated in our DFT code, and is taken to be the same in VASP."}, "notes": ["Charges from +2 to −2 were calculated, in a supercell of 48 atoms whose images lie 10.9 Å apart. There, at one mean-value k-point, away from Γ, VASP relaxed 14 defect structures with PBEsol, and then, with r²SCAN+rVV10, the best at each charge that the defect held. A relaxation stops, often at its first step in the second functional, once it is predicted to gain under 4 meV more in the first or 8 meV in the second, and that gain is counted. One that runs out of steps may have up to 50 meV left. The size correction (after Kumagai and Oba) uses a static permittivity of 12.4 to 13.4 by axis. Of two sites it is on the one that is lowest at a charge of +2, by 0.35 eV in PBEsol. Its other charges were started only there, and on another site its levels may differ.", "Only the nearest neighbours are listed, so longer bonds may be left out.", "The remaining notes are on the crystal's structure and ground state.", "r²SCAN+rVV10 puts Cu's and Ag's filled d levels too high, so such a compound's gap is typically 0.6 to 1.1 eV too narrow, and can close."], "caution": "Some of these results are doubtful; see the notes after them.", "values": {"host_band_gap_eV": 1.81, "stable_charges": [2, 0, -1, -2], "further_charges_may_be_stable": true, "transition_levels": [{"charges": "+2/0", "above_valence_band_eV": 0.18, "below_conduction_band_eV": 1.62}, {"charges": "0/-1", "above_valence_band_eV": 1.28, "below_conduction_band_eV": 0.52}, {"charges": "-1/-2", "above_valence_band_eV": null, "below_conduction_band_eV": null}]}, "structure": {"cell": {"a": 12.885, "b": 5.837, "c": 5.816, "beta": 116.17}, "sites": [["Cu", "4c", 0.113, 0, 0.8357], ["Ga", "4c", 0.1194, 0.4545, 0.3866], ["Te", "2a", 0, 0.7312, 0], ["Te", "4c", 0.2495, 0.7221, 0.7656], ["S", "2b", 0, 0.2252, 0.5]], "relaxed_in": "r²SCAN+rVV10", "starting_structure": "a calculated one, made by putting other elements into a structure from the Materials Project or the Crystallography Open Database and relaxing it with the learned potential PET-OMat"}, "ground_state": {"method": "r²SCAN+rVV10", "program": "our DFT code", "energy_above_hull_meV_per_atom": 29, "magnetic_order": "none"}, "notes_on_the_results": {"notes": ["VASP then ran DD-RSH-CAM on five of the defect's structures and on the perfect cell, with the atoms held. Those are the states that were stable in r²SCAN or might become so, and the hybrid hasn't tested any other charge. The valence-band top is the perfect cell's highest level, moved by DD-RSH-CAM's own step from its k-point to the true top, and the gap of 1.8 eV is DD-RSH-CAM's by our DFT code. These values leave out spin–orbit coupling, which narrows the ground state's gap by 0.09 eV. The step from the perfect cell's highest filled level to the valence-band top is 0.10 eV, by two DD-RSH-CAM runs in our DFT code on r²SCAN+rVV10's structures: the perfect supercell at its one k-point, and the crystal's own cell on a k-mesh. Having only one k-point shifts that level, usually downwards through the exact exchange, and counting the step from it cancels that error. DD-RSH-CAM's share of exact exchange falls from 100% at short range to 9% at long range, which is the inverse of the crystal's electronic permittivity, and is half way between at 0.4 Å. In our tests DD-RSH-CAM gives Cu₂O its measured gap, but makes those of CuCl, CuBr and CuI 0.5 to 0.8 eV too wide.", "As the Fermi level rises through the gap, the defect's charge seems to go from +2 to 0, then −1, then −2. (+2/0) lies 0.18 eV above the valence-band top and 1.62 eV below the conduction-band bottom. It takes more than one electron at once (negative U), and there the charge +1 lies 0.87 eV higher. (0/−1) lies 1.28 eV above the valence-band top and 0.52 eV below the conduction-band bottom.", "At a charge of +2, one Ga atom nearby moves 1.0 Å away from the site, and then has 1 S at 2.26 Å and 2 Te at 2.57 Å, while one other Ga atom moves 1.0 Å away from the site. At a charge of 0, its 2 nearest Cu (at first 2.59 Å away) move about 0.45 Å outwards, and its 2 nearest Ga (at first 2.64 Å away) move about 0.55 Å inwards. At a charge of −1, with one unpaired electron and 65% of the atoms' spin on two Ga and two Te, its 2 nearest Cu (at first 2.59 Å away) move about 0.4 Å outwards, and its 2 nearest Ga (at first 2.64 Å away) move about 0.65 Å inwards. At a charge of −2, its 2 nearest Cu (at first 2.59 Å away) move about 0.3 Å outwards, and its 2 nearest Ga (at first 2.64 Å away) move about 0.75 Å inwards.", "That near the valence-band top, and at so high a charge, (+2/0) may not lie in the gap at all, given the error of the correction for the cell's size.", "The study in r²SCAN has these doubts, which the hybrid hasn't tested. A separate search, for the crystal's doping limits, found this defect lower, with a formation energy at the valence-band top of 3.74 eV at a charge of −2, though perhaps on another site. So a stable charge or a level may be missing or wrong here.", "The charge −1 is stable by only 0.02 eV, which is within this method's error, so it may not be stable at all.", "At some charges this defect may have a lower structure than the one that is described here, on this site or another. So the values that this is likeliest to change aren't given, and the others are for the structures that were found."]}, "run_times": {"this_property": ["Our DFT code, r²SCAN DFPT permittivity and Born charges with their ground state (8 atoms, 135 k-points, 320-point k-mesh for the density and further k-points of its own for the field's response): 3.1 min on 16 vCPUs (AMD EPYC).", "Our DFT code, RPA@r²SCAN dielectric matrix at one q-point with its ground state (8 atoms, 4 k-points, 819 empty bands, 150 eV screening cutoff): 19 s on 16 vCPUs (AMD EPYC).", "Our DFT code, DD-RSH-CAM single point (8 atoms, 75 k-points): 1.9 min on 16 vCPUs (Intel Xeon).", "Our DFT code, DD-RSH-CAM's screened stand-in single point with band energies (8 atoms, 75 k-points, bands at 2 k-points): 2.4 min on 16 vCPUs (AMD EPYC).", "Our DFT code, r²SCAN single point, 2 runs (8 atoms): 10 s (48 k-points) and 20 s (200 k-points) on 4 vCPUs (AMD EPYC).", "Our DFT code, r²SCAN single point with band energies, 2 runs (8 atoms): 8 s (5×5×5 k-mesh, bands at 4 k-points) and 17 s (135 k-points, bands at 179 k-points) on 16 vCPUs.", "Our DFT code, r²SCAN single point with band energies (8 atoms, 135 k-points, bands at 5 k-points): 18 s on 4 vCPUs (AMD EPYC).", "Our DFT code, HSE06 single point with band energies (8 atoms, 75 k-points, bands at 2 k-points): 91 s on 16 vCPUs (AMD EPYC).", "Our DFT code, r²SCAN DFPT Γ-point phonons, permittivity and Born charges with their ground state (8 atoms, 135 k-points, 320-point k-mesh for the density and further k-points of its own for the field's response): 5.6 min on 4 vCPUs (AMD EPYC 9R45).", "pydefect, finite-size charge corrections, 19 runs: 2 s each on 4 vCPUs, summing to 38 s.", "Our DFT code, DD-RSH-CAM single point of the perfect supercell for the step to the valence-band top (48 atoms, 1 k-point): 29 s on 16 vCPUs (Intel Xeon).", "Our DFT code, DD-RSH-CAM single point with band edges for the step to the valence-band top (8 atoms, 125 k-points): 44 s on 16 vCPUs (Intel Xeon).", "Its runs, timed or not, include those on the perfect crystal, and the semilocal search for the defect's structures."]}}